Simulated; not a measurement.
{"material": "amorphous Ti₅₆Zr₄₄ oxide", "family": "amorphous high-κ oxides", "design": {"base": "Zr", "second": "Ti", "second_percent": 56, "third": null, "third_percent": 0, "fourth": null, "fourth_percent": 0, "nitrogen": 0}, "nominal_atomic_percent": {"O": 66.67, "Ti": 18.67, "Zr": 14.67}, "method": "One cell of this glass, which learned potentials quenched from the melt and DFT then relaxed. One cell's values scatter about the glass's. Springs kept the hot anions from pairing. So fast a quench leaves more disorder than a real glass has, and the composition may really crystallise or unmix. VASP then calculated the cells in r²SCAN+rVV10 at one k-point, without spin. A cell counts as relaxed if no force is over 0.15 eV/Å. A learned potential proposes how the ions follow a strain or a field, and directions in which it slides are pinned. That can leave one cell's modulus a fifth too high. The moduli are Voigt's averages, an upper bound. Neighbours are counted within 1.32 times the cation's usual distance to its three nearest anions, and their means are over the cations. The mean bond length averages each kind of bond's median. The formation energy is from the elements' crystals and molecules, whose runs had their own cutoff and k-meshes, with no correction. The electrons' responses are plain r²SCAN's. The spectrum is of independent electrons on a finer mesh, with the empty bands raised by HSE06's shift. Tauc's line is fitted where α is 30,000 to 200,000 per cm, and no gap is given where it ends well below the cells' lowest transitions. The index is at 633 nm, from ε∞ in a finite field, with that spectrum's dispersion.", "check_against_measurements": {"summary": "Against measurements on dense films and bulk glasses of oxides and oxynitrides, this method's mean error, and its root-mean-square error in a change, were: density 1% low and 5% (45 cases); Young's modulus 18% low and 21% (29 cases); index 1% high and 3% (34 cases); dielectric constant κ 3% low and 37% (76 cases); Tauc gap 13% low and 23% (31 cases, and 1 with no value). Over amorphous materials of all sorts, they were 1% high and 2% for 50 bond lengths, and 1% high and 13% for 53 coordination numbers. No formation energy or thermal conductivity was compared.", "properties": {"density": {"bar": "met", "least_change_taken_as_resolved": "12%"}, "Young's modulus": {"bar": "missed, with an error in a change of 21% (23% among films), against a bar of 11% and 64% for predicting no change", "least_change_taken_as_resolved": "26%"}, "refractive index": {"bar": "missed, with an error in a change of 4.1% among films, against a bar of 3.5% and 19% for predicting no change", "least_change_taken_as_resolved": "7%"}, "dielectric constant κ": {"bar": "missed, with an error in a change of 37% (45% among films), against a bar of 15% and 90% for predicting no change", "least_change_taken_as_resolved": "57%"}, "Tauc gap": {"bar": "missed, with an error in a change of 23%, against a bar of 9% and 39% for predicting no change", "least_change_taken_as_resolved": "26%"}, "mean bond length": {"bar": "missed, with an error in a change of 2.7% among films, against a bar of 2% and 22% for predicting no change", "least_change_taken_as_resolved": "4%"}, "mean coordination number": {"bar": "missed, with an error in a change of 13% (15% among films), against a bar of 10% and 69% for predicting no change", "least_change_taken_as_resolved": "17%"}}}, "known_limit": "In the comparison with measurements, five of nine films with much La or Zr had a calculated κ of 1.6 to 1.8 times the measured one, though two of LaLuO₃ had a third too little. So a rise in κ that comes from adding either may not be real.", "atoms_in_the_cell": {"O": 68, "Ti": 19, "Zr": 15}, "density_g_per_cm3": 4.795, "youngs_modulus_gpa": 153.225, "mean_coordination": 6.294, "mean_bond_length_angstrom": 2.034, "formation_energy_ev_per_atom": -3.477, "static_dielectric_constant": 27.649, "refractive_index": 2.357, "tauc_gap_ev": 4.183, "bulk_modulus_gpa": 146.884, "shear_modulus_gpa": 57.771, "electronic_dielectric_constant": 5.277, "hse06_gap_between_levels_at_gamma_ev": 4.314, "failures": [], "structure_from_the_learned_potential": {"cubic_cell_side_angstrom": 10.531, "positions_angstrom": {"O": [[5.55, 4.561, 0.231], [7.598, 4.859, 9.3], [6.12, 9.292, 5.123], [5.955, 5.873, 7.625], [8.091, 0.336, 0.462], [8.196, 2.484, 3.852], [6.104, 2.193, 9.89], [5.883, 1.066, 1.883], [3.017, 3.423, 0.291], [0.515, 6.704, 5.416], [2.197, 1.398, 2.52], [7.102, 7.991, 7.141], [0.611, 0.695, 5.195], [7.275, 7.241, 4.364], [5.753, 0.013, 7.746], [0.012, 10.186, 10.086], [5.424, 8.408, 1.856], [1.718, 5.963, 7.674], [9.223, 2.57, 9.349], [3.801, 5.02, 8.76], [3.093, 7.541, 3.447], [2.695, 5.241, 5.25], [0.179, 4.167, 6.173], [0.999, 6.509, 2.793], [9.381, 5.248, 3.483], [2.828, 9.45, 1.032], [2.965, 0.094, 8.835], [3.381, 0.471, 6.318], [8.452, 5.728, 6.707], [0.456, 3.094, 3.477], [8.522, 0.074, 7.914], [6.422, 7.247, 10.271], [8.73, 9.751, 5.655], [9.875, 8.25, 3.764], [3.733, 6.327, 0.761], [1.622, 6.981, 10.058], [0.762, 9.293, 7.571], [6.15, 1.542, 5.605], [9.726, 7.263, 8.035], [7.086, 3.136, 7.464], [0.322, 8.399, 1.203], [4.938, 6.454, 5.332], [1.183, 1.687, 0.291], [8.057, 8.318, 1.977], [4.229, 2.262, 8.295], [2.678, 4.231, 2.881], [7.626, 10.421, 3.291], [6.797, 4.459, 5.003], [3.605, 8.026, 7.57], [7.803, 5.612, 1.486], [0.288, 1.214, 8.041], [5.644, 9.876, 10.419], [0.582, 4.285, 0.78], [4.621, 3.927, 6.401], [10.331, 4.696, 8.71], [2.283, 8.994, 5.456], [9.529, 6.463, 0.005], [1.429, 9.594, 3.231], [5.543, 3.457, 2.866], [8.395, 8.629, 9.691], [9.874, 0.878, 2.543], [1.702, 3.15, 8.445], [3.908, 1.141, 0.313], [9.244, 2.032, 6.137], [3.623, 2.356, 4.704], [5.446, 5.958, 2.909], [4.205, 10.007, 3.393], [8.078, 3.056, 1.411]], "Ti": [[4.494, 2.018, 6.324], [9.159, 0.737, 9.469], [7.758, 1.203, 2.1], [4.545, 10.13, 1.526], [6.923, 6.187, 5.921], [5.109, 0.739, 9.24], [2.446, 1.763, 9.508], [1.737, 3.118, 1.737], [7.155, 8.862, 0.46], [5.49, 6.217, 1.055], [7.476, 2.738, 5.814], [10.503, 5.922, 6.999], [1.324, 8.05, 4.249], [8.204, 8.881, 4.051], [10.152, 0.064, 6.747], [6.979, 9.703, 6.637], [10.434, 3.054, 7.733], [9.958, 1.806, 4.16], [2.658, 9.493, 7.325]], "Zr": [[1.917, 4.981, 9.567], [9.041, 4.336, 0.017], [0.873, 10.501, 1.479], [5.067, 7.98, 3.871], [4.376, 4.447, 4.305], [3.7, 6.048, 7.013], [2.324, 7.532, 1.465], [0.018, 8.178, 9.628], [7.775, 6.789, 8.697], [7.535, 4.373, 3.008], [9.491, 6.857, 2.094], [2.665, 0.425, 4.344], [5.007, 2.776, 1.046], [5.702, 4.02, 8.633], [0.951, 4.944, 4.225]]}}, "structure_relaxed_by_dft": {"cubic_cell_side_angstrom": 10.524, "positions_angstrom": {"O": [[5.538, 4.568, 0.244], [7.59, 4.817, 9.299], [6.167, 9.258, 5.115], [5.983, 5.858, 7.607], [7.953, 0.275, 0.554], [8.187, 2.482, 3.844], [6.079, 2.164, 9.877], [5.826, 1.041, 1.929], [3.049, 3.452, 0.336], [0.519, 6.688, 5.416], [2.19, 1.402, 2.527], [7.135, 7.976, 7.142], [0.612, 0.66, 5.148], [7.277, 7.186, 4.346], [5.842, 0.023, 7.768], [10.434, 10.295, 10.07], [5.335, 8.365, 1.817], [1.738, 5.986, 7.703], [9.306, 2.496, 9.36], [3.848, 5.04, 8.768], [3.079, 7.517, 3.46], [2.695, 5.228, 5.267], [0.226, 4.161, 6.183], [0.98, 6.522, 2.77], [9.389, 5.236, 3.474], [2.784, 9.483, 1.002], [3.018, 0.064, 8.813], [3.442, 0.436, 6.297], [8.476, 5.697, 6.704], [0.457, 3.076, 3.518], [8.604, 0.094, 7.904], [6.388, 7.201, 10.257], [8.778, 9.712, 5.669], [9.856, 8.22, 3.754], [3.585, 6.238, 0.734], [1.574, 7.062, 10.05], [0.782, 9.307, 7.633], [6.168, 1.541, 5.568], [9.719, 7.286, 8.011], [7.076, 3.088, 7.462], [0.279, 8.446, 1.179], [4.949, 6.434, 5.311], [1.234, 1.706, 0.267], [7.992, 8.297, 1.991], [4.205, 2.252, 8.271], [2.667, 4.234, 2.906], [7.674, 10.428, 3.35], [6.809, 4.445, 4.998], [3.67, 8.016, 7.53], [7.836, 5.593, 1.473], [0.609, 1.298, 7.882], [5.576, 9.848, 10.418], [0.596, 4.3, 0.793], [4.625, 3.929, 6.404], [10.296, 4.709, 8.702], [2.239, 8.996, 5.469], [9.492, 6.48, 10.49], [1.424, 9.558, 3.198], [5.546, 3.451, 2.857], [8.337, 8.651, 9.688], [9.856, 0.914, 2.494], [1.735, 3.284, 8.511], [3.886, 1.147, 0.301], [9.266, 2.019, 6.133], [3.62, 2.351, 4.707], [5.409, 5.954, 2.865], [4.182, 9.972, 3.392], [8.038, 3.033, 1.39]], "Ti": [[4.516, 2.022, 6.299], [8.955, 0.718, 9.573], [7.686, 1.22, 2.171], [4.487, 10.143, 1.508], [6.94, 6.157, 5.918], [5.055, 0.706, 9.212], [2.404, 1.764, 9.404], [1.756, 3.124, 1.712], [7.084, 8.824, 0.482], [5.375, 6.218, 1.023], [7.499, 2.726, 5.813], [10.504, 5.929, 7.025], [1.301, 8.038, 4.248], [8.194, 8.849, 4.082], [10.216, 0.096, 6.78], [7.039, 9.682, 6.633], [10.5, 3.076, 7.732], [9.954, 1.778, 4.15], [2.698, 9.465, 7.304]], "Zr": [[2.005, 5.076, 9.637], [9.055, 4.328, 0.003], [0.855, 0.004, 1.467], [5.058, 7.957, 3.86], [4.361, 4.441, 4.283], [3.702, 6.019, 6.99], [2.278, 7.576, 1.473], [10.496, 8.25, 9.598], [7.773, 6.765, 8.705], [7.536, 4.37, 2.996], [9.465, 6.853, 2.08], [2.657, 0.413, 4.343], [5.002, 2.764, 1.039], [5.705, 4.007, 8.63], [0.953, 4.938, 4.223]]}}, "run_times": ["melt and quench on the learned potential PET-MAD-S 1.6 (with VASP's single points, to correct its pressure), 6 runs (102 atoms): 11,440 to 12,103 s each on 4 vCPUs (AMD EPYC).", "r²SCAN+rVV10 relaxation in VASP, 6 runs (102 atoms): 430 to 1,301 s each on 16 vCPUs (AMD EPYC, Intel Xeon).", "r²SCAN response to a field in VASP, 4 runs (102 atoms): 1,087 to 2,893 s each on 16 vCPUs (AMD EPYC, Intel Xeon).", "r²SCAN+rVV10 force constants in VASP, 4 runs (102 atoms): 555 to 1,235 s each on 16 vCPUs (AMD EPYC, Intel Xeon).", "r²SCAN+rVV10 elastic constants in VASP, 6 runs (102 atoms): 1,015 to 4,184 s each on 16 vCPUs (AMD EPYC, Intel Xeon).", "HSE06 levels in VASP, 4 runs (102 atoms): 229 to 415 s each on 16 vCPUs (AMD EPYC, Intel Xeon).", "r²SCAN optical spectrum in VASP, 4 runs (102 atoms): 701 to 1,091 s each on 16 vCPUs (AMD EPYC, Intel Xeon)."]}